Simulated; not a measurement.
{"formula": "Ca2Ni2In", "space_group": "C2/c", "property": "relaxed structure and formation energy", "method": {"name": "r²SCAN", "program": "dft", "known_error": "On alloys and other crystals with few anions or none in our tests, it missed measured formation enthalpies by 0.05 eV per atom and volumes by 1.5% on average. Its competing phases and elements may have used any of our builds. Put on one zero, their energies agreed within 0.13 meV per atom in nine of ten, but about one magnetic run in fifty ended in another state."}, "notes": ["A learned potential took the relaxation's first steps, and DFT finished it. No distortion of lower symmetry was looked for, except any that an order of spins or orbitals brings, so the crystal may be unstable against one.", "The hull is built from a list of measured and predicted phases of these elements, in the same method. Most of those were relaxed by a learned potential and then loosely by DFT, which in a few left the potential's cell as it was.", "In our tests the cohesive energies of 22 transition metals missed by 0.4 eV per atom on average, and a compound carries its elements' errors in proportion.", "The states at the Fermi level are averaged over about 0.1 eV.", "The formation energy is relative to fcc Ca, ferromagnetic fcc Ni and tetragonal In.", "Our list of phases has no other structure of this formula, so none was compared."], "values": {"formation_energy_eV_per_atom": -0.279, "energy_above_hull_meV_per_atom": 32, "cohesive_energy_eV_per_atom": 3.45, "band_gap_eV": 0.0, "states_at_fermi_level_per_eV_per_atom": 0.53, "unenhanced_sommerfeld_coefficient_mJ_per_K2_per_mol_of_atoms": 1.25, "density_g_per_cm3": 4.98, "volume_Å3_per_atom": 20.85, "magnetic_order": "none", "dimensions_of_bonding": 3, "is_polar": false, "nearest_neighbours_Å": {"Ni–Ni": 2.35, "Ni–In": 2.63, "Ca–Ni": 3.0}, "neighbours": {"Ca": "6 Ni at 3.00 to 3.09 Å, 4 In at 3.30 to 3.42 Å and 5 Ca at 3.58 to 3.62 Å", "Ni": "1 Ni at 2.35 Å, 2 In at 2.63 and 2.65 Å and 6 Ca at 3.00 to 3.09 Å", "In": "4 Ni (2 at 2.63 and 2 at 2.65 Å) and 8 Ca at 3.30 to 3.42 Å [distorted icosahedron]"}, "lowest_mixture_of_other_formulas": [{"formula": "CaNi3", "space_group": "R-3m", "share_of_atoms": 0.533, "formation_energy_eV_per_atom": -0.115, "structure_is_from": "the Materials Project"}, {"formula": "CaIn", "space_group": "I4/mmm", "share_of_atoms": 0.267, "formation_energy_eV_per_atom": -0.586, "structure_is_from": "the Materials Project"}, {"formula": "Ca2In", "space_group": "Pnma", "share_of_atoms": 0.2, "formation_energy_eV_per_atom": -0.468, "structure_is_from": "the Materials Project"}], "energy_above_that_mixture_meV_per_atom": 32}, "structure": {"cell": {"a": 9.669, "b": 5.672, "c": 7.815, "beta": 103.37}, "sites": [["Ca", "8f", 0.1477, 0.1405, 0.147], ["Ni", "8f", 0.1445, 0.3517, 0.5032], ["In", "4e", 0, 0.6282, 0.25]], "relaxed_in": "r²SCAN", "before_relaxation": {"source": "a calculated one, made by putting other elements into a structure from the Materials Project or the Crystallography Open Database and relaxing it with the learned potential PET-OMat", "space_group": "C2/c", "cell": {"a": 9.76, "b": 5.687, "c": 7.856, "beta": 103.14}, "sites": [["Ca", "8f", 0.1475, 0.1414, 0.1467], ["Ni", "8f", 0.1451, 0.3518, 0.503], ["In", "4e", 0, 0.6303, 0.25]]}}, "notes_on_the_results": {"notes": ["The relaxed crystal is itself among the listed phases, one built by analogy with a form of Ca₂Pd₂In.", "No lower state came from starting with parallel or opposed spins."]}, "run_times": {"relaxation_and_ground_state": ["The learned potential PET-OMat, first guess at the structure, which DFT may not use (10 atoms): 12 s on 4 vCPUs (Intel Xeon).", "r²SCAN single point, 2 runs (10 atoms): 14 s (48 k-points, spin-polarised) and 18 s (180 k-points, light settings) on 4 vCPUs (AMD EPYC).", "r²SCAN single point, 9 runs: from 11 s (10 atoms, 180 k-points, spin-polarised, light settings) to 18 s (20 atoms, 90 k-points, spin-polarised, light settings) on 16 vCPUs (AMD EPYC), summing to 2.1 min.", "r²SCAN relaxation (10 atoms, 192 k-points, 4 steps): 9 s on 16 vCPUs (AMD EPYC).", "r²SCAN single point with band energies (10 atoms, 240 k-points, bands at 297 k-points): 16 s on 16 vCPUs (AMD EPYC).", "Together these used 43 vCPU-minutes."]}}